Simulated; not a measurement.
{"material": "amorphous SiO₂/largely crystalline HfO₂ with an oxide layer of Pa, at 3.6×10¹⁴ cations/cm²", "family": "thinner and thicker dipole layers between amorphous silica and largely crystalline hafnia", "design": {"dopant": "Pa", "codopant": null, "share": 50, "cations": 4}, "added_cations_1e14_per_cm2": {"Pa": 3.63}, "method": "Learned potentials made this structure. NEP89 quenched the two films, and PET-MAD relaxed them, and then, with every mass set to 25 u, melted the middle of the stack at 5000 K, held it at 3200 K for 4.5 ps, cooled it to 1400 K in 9 ps and then to 100 K, and relaxed it. r²SCAN at 500 eV (PAW, Γ point, dipole correction) then relaxed it for up to 12 steps, towards 0.12 eV/Å. Atoms tagged 0 stayed where the potentials put them, and those tagged 2 moved as one body. The undoped stacks' and crystalline oxides' values were calculated beforehand in the DFT code, with the same PAW files. A threshold shift is the vacuum step of a blank, which is the same stack with a layer of HfO₂, less this stack's. The blank's layer has as many cations as this one. What HSE06 adds to the blank is taken from a blank with eight. No cell was tested for whether bonds still join the silica to the hafnia.", "check_against_measurements": "At this dose the method failed its check. With La, Al and Y, mean shifts from the blank were 0.165 V off, where predicting no shift gives 0.166, though the three came out in the measured order. From the stack with no layer, which wasn't the check's zero, they were 0.05 V off. The measured values were interpolated or scaled from other doses, and the other elements and quantities are unchecked at this one. No measured shift was compared for Pa.", "limits": "There is no silicon channel, gate metal or fixed charge, and the layer was put at the interface by hand. The potentials have no explicit long-range electrostatics. PET-MAD's energies favour large dipoles more than r²SCAN's do, so it probably exaggerates differences between layers. The slab's free faces can set its gap. The melt's height is fixed by an assumed volume for each oxide, which the added thickness mostly repeats.", "note": "This is one small glass. Its step scatters from glass to glass by 0.6 to 1.2 V, depending on the layer, so only the mean of many is a prediction. A state's shares are as the DFT code divides it among the atoms, and another division would give other shares.", "zero_of_the_shifts": "The blank only adds HfO₂ to HfO₂, which should shift nothing, yet its vacuum step lies 0.21 ± 0.05 V from that of the stack with no layer, for an unknown cause. So the zero of these shifts is unsure by about that much, and those from the blank were mostly more negative than the measured ones.", "threshold_shift_of_all_cells_V": {"mean": -0.233, "standard_error": 0.067, "cells": 126, "mean_from_the_stack_with_no_layer": -0.027}, "r2SCAN": {"vacuum_step_hafnia_less_silica_eV": -1.581, "slab_gap_eV": 3.06, "highest_filled_state_shares": {"O": 0.93, "Si": 0.0, "Hf": 0.06, "Pa": 0.01}, "lowest_empty_state_shares": {"O": 0.08, "Si": 0.0, "Hf": 0.0, "Pa": 0.91}, "threshold_shift_V": 0.184, "largest_force_left_eV_per_angstrom": 0.093, "dopants": {"Pa": {"effective_coordination_number": 5.44, "oxygen_bond_angstrom": 2.159, "share_of_its_oxygens_on_Si": 0.41, "share_of_its_oxygens_on_Hf": 0.68}}, "Si_O_Si_bridges": 41, "oxygens_on_one_Si": 14, "O_O_bonds": 0}, "structure_from_the_learned_potentials": {"cell_angstrom": [10.5, 10.5, 28.0], "elements": "O Si Si Si O O O Si O O O Si Si O Si O Si Si Si O Si O O Si O O O Si Si O O O O O Si O O Si O O Si O O O O Si O O Si O O O O Si O Si O O O Si Si O O Si O O O O O O O O O O O O O O O Hf O O O Hf O O O Hf O O Hf O Hf O O O O Hf O O O Hf O O Hf O O Hf Hf Hf O O O Hf O Hf O O O O O Hf Hf Hf Hf O O O Hf Hf O O Hf O O O Hf Hf Hf O Hf O O O O O O O Pa Pa Pa O O O O Pa O O", "tags": "00111100000110111001000110100110001110100111110011010100111110001101111012212111111212121221211121122221122121122121221212122111122212221121222111111111111111", "positions_angstrom": [[3.377, 3.662, 5.976], [4.443, 4.417, 6.96], [7.353, 6.813, 9.039], [0.178, 7.016, 14.005], [9.473, 7.821, 14.717], [10.271, 5.418, 13.98], [4.053, 10.207, 8.425], [3.452, 9.07, 7.422], [10.32, 10.194, 5.79], [0.429, 7.787, 7.073], [9.6, 4.135, 7.288], [7.968, 7.486, 15.208], [5.021, 0.191, 9.636], [0.727, 4.237, 5.332], [3.407, 9.734, 12.071], [2.145, 5.995, 11.425], [1.379, 7.431, 11.308], [1.226, 7.245, 8.422], [0.24, 4.218, 8.406], [3.97, 9.228, 13.508], [5.361, 7.169, 6.905], [0.87, 9.965, 8.245], [9.397, 2.346, 5.299], [7.844, 9.644, 10.069], [0.782, 1.277, 10.11], [4.699, 8.564, 6.518], [9.021, 0.576, 14.886], [9.644, 3.925, 5.701], [10.428, 0.563, 8.92], [4.687, 10.026, 11.096], [9.111, 0.028, 9.638], [4.219, 6.012, 6.837], [7.773, 5.666, 7.932], [6.551, 6.678, 5.912], [1.248, 1.475, 11.66], [3.866, 5.999, 13.981], [9.64, 4.044, 9.679], [0.819, 9.331, 6.745], [4.846, 1.783, 9.716], [2.749, 7.837, 8.26], [1.814, 3.294, 6.179], [8.133, 8.176, 9.409], [3.124, 6.831, 16.899], [0.257, 7.499, 12.46], [8.428, 3.44, 14.244], [10.469, 1.114, 14.338], [6.019, 4.172, 6.568], [0.948, 5.666, 8.518], [7.3, 3.41, 13.083], [6.034, 4.284, 13.602], [9.992, 1.498, 7.666], [2.559, 0.606, 12.06], [1.41, 1.772, 5.769], [5.125, 3.369, 9.663], [2.364, 9.515, 6.294], [7.235, 5.285, 6.422], [10.327, 9.611, 16.94], [1.685, 3.029, 11.85], [0.679, 7.709, 9.876], [8.063, 4.304, 10.209], [9.832, 4.055, 14.756], [4.112, 3.984, 8.485], [5.928, 7.349, 8.432], [10.37, 1.303, 6.085], [10.408, 6.492, 17.065], [7.64, 9.699, 11.679], [1.483, 3.366, 7.777], [6.759, 3.564, 9.486], [6.543, 10.272, 9.326], [6.812, 1.877, 12.839], [4.595, 4.056, 11.033], [8.346, 4.826, 5.306], [5.056, 4.01, 19.042], [3.384, 5.346, 20.883], [10.383, 0.096, 20.88], [8.585, 9.397, 18.848], [6.883, 7.874, 20.693], [5.053, 9.38, 18.584], [1.387, 0.714, 15.128], [6.81, 8.247, 18.548], [5.273, 7.226, 15.753], [1.621, 1.454, 19.017], [1.569, 7.424, 14.742], [10.384, 3.872, 22.269], [5.219, 6.91, 18.987], [8.632, 2.579, 22.64], [6.68, 4.572, 17.116], [1.633, 1.209, 21.163], [8.682, 1.499, 19.024], [5.133, 7.831, 22.649], [3.384, 3.871, 22.266], [0.086, 0.947, 12.71], [5.135, 1.208, 21.163], [8.516, 6.702, 19.053], [1.695, 6.696, 19.038], [3.246, 1.538, 16.935], [3.382, 2.62, 20.68], [8.599, 0.403, 17.277], [1.77, 9.256, 18.66], [1.637, 5.019, 22.7], [3.383, 0.093, 20.877], [8.634, 6.464, 21.18], [1.633, 2.578, 22.634], [8.086, 3.833, 11.743], [10.332, 2.856, 18.605], [8.634, 10.275, 22.697], [10.384, 5.348, 20.888], [8.485, 5.505, 17.266], [10.383, 9.128, 22.276], [2.428, 2.733, 15.386], [10.425, 1.592, 17.104], [5.134, 2.578, 22.635], [10.376, 2.624, 20.682], [6.754, 3.062, 18.615], [5.134, 5.018, 22.699], [5.228, 0.341, 17.102], [10.375, 7.875, 20.694], [8.631, 7.832, 22.655], [5.597, 0.463, 15.045], [6.882, 2.622, 20.68], [0.33, 2.758, 14.485], [8.633, 1.212, 21.166], [3.51, 2.941, 18.568], [5.136, 6.46, 21.177], [6.885, 3.871, 22.268], [7.907, 7.538, 16.872], [3.382, 9.432, 16.582], [6.925, 9.742, 17.021], [3.485, 7.992, 15.064], [3.384, 9.127, 22.272], [6.886, 5.347, 20.885], [1.635, 10.274, 22.694], [1.659, 5.533, 17.067], [5.132, 10.274, 22.695], [1.631, 7.832, 22.647], [8.635, 5.02, 22.701], [3.506, 8.012, 18.525], [1.593, 0.227, 17.263], [6.884, 9.126, 22.275], [6.906, 1.742, 17.094], [1.634, 6.461, 21.177], [6.884, 0.094, 20.88], [3.381, 7.872, 20.692], [1.74, 4.577, 15.344], [9.748, 4.155, 16.387], [2.493, 8.573, 11.462], [3.636, 2.952, 13.929], [7.59, 5.876, 10.336], [10.33, 8.148, 18.502], [3.141, 4.477, 12.511], [5.349, 5.193, 15.459], [8.651, 4.045, 18.731], [1.586, 3.96, 18.333], [5.065, 1.494, 18.896], [7.047, 8.473, 14.343], [6.89, 10.433, 13.586], [7.7, 5.886, 15.164], [3.776, 3.953, 16.652]]}, "structure_after_r2SCAN": {"cell_angstrom": [10.5, 10.5, 28.0], "elements": "O Si Si Si O O O Si O O O Si Si O Si O Si Si Si O Si O O Si O O O Si Si O O O O O Si O O Si O O Si O O O O Si O O Si O O O O Si O Si O O O Si Si O O Si O O O O O O O O O O O O O O O Hf O O O Hf O O O Hf O O Hf O Hf O O O O Hf O O O Hf O O Hf O O Hf Hf Hf O O O Hf O Hf O O O O O Hf Hf Hf Hf O O O Hf Hf O O Hf O O O Hf Hf Hf O Hf O O O O O O O Pa Pa Pa O O O O Pa O O", "tags": "00111100000110111001000110100110001110100111110011010100111110001101111012212111111212121221211121122221122121122121221212122111122212221121222111111111111111", "positions_angstrom": [[3.377, 3.662, 5.976], [4.443, 4.417, 6.96], [7.369, 6.832, 9.005], [0.391, 6.901, 13.924], [9.674, 7.661, 14.635], [10.566, 5.288, 13.75], [4.053, 10.207, 8.425], [3.452, 9.07, 7.422], [10.32, 10.194, 5.79], [0.429, 7.787, 7.073], [9.6, 4.135, 7.288], [8.131, 7.358, 15.026], [5.08, 0.21, 9.572], [0.727, 4.237, 5.332], [3.484, 9.726, 11.92], [2.231, 6.014, 11.38], [1.506, 7.461, 11.222], [1.226, 7.245, 8.422], [0.24, 4.218, 8.406], [3.905, 9.126, 13.361], [5.361, 7.169, 6.905], [0.87, 9.965, 8.245], [9.397, 2.346, 5.299], [7.862, 9.63, 9.958], [0.822, 1.32, 10.032], [4.699, 8.564, 6.518], [9.304, 0.461, 14.793], [9.644, 3.925, 5.701], [10.428, 0.563, 8.92], [4.809, 10.036, 11.033], [9.136, 0.052, 9.678], [4.219, 6.012, 6.837], [7.773, 5.666, 7.932], [6.551, 6.678, 5.912], [1.332, 1.478, 11.552], [4.153, 5.928, 13.833], [9.651, 4.064, 9.681], [0.819, 9.331, 6.745], [4.918, 1.799, 9.676], [2.749, 7.837, 8.26], [1.814, 3.294, 6.179], [8.189, 8.198, 9.256], [3.563, 6.43, 16.679], [0.515, 7.614, 12.485], [8.745, 3.313, 14.147], [10.748, 1.002, 14.236], [6.019, 4.172, 6.568], [0.948, 5.666, 8.518], [7.526, 3.314, 13.08], [6.238, 4.022, 13.739], [9.992, 1.498, 7.666], [2.648, 0.604, 11.901], [1.41, 1.772, 5.769], [5.15, 3.393, 9.654], [2.364, 9.515, 6.294], [7.235, 5.285, 6.422], [10.626, 9.506, 16.78], [1.687, 3.048, 11.763], [0.656, 7.695, 9.872], [8.085, 4.363, 10.197], [10.16, 3.935, 14.57], [4.112, 3.984, 8.485], [5.928, 7.349, 8.432], [10.37, 1.303, 6.085], [10.633, 6.473, 16.871], [7.634, 9.595, 11.562], [1.483, 3.366, 7.777], [6.779, 3.621, 9.492], [6.59, 10.289, 9.202], [7.164, 1.762, 12.747], [4.622, 4.07, 11.025], [8.346, 4.826, 5.306], [5.311, 3.931, 18.824], [3.686, 5.278, 20.653], [10.685, 0.028, 20.65], [8.85, 9.308, 18.636], [7.185, 7.806, 20.463], [5.293, 9.29, 18.203], [1.672, 0.538, 14.939], [7.058, 8.204, 18.316], [5.562, 7.248, 15.535], [1.932, 1.411, 18.798], [1.764, 7.075, 14.774], [10.686, 3.804, 22.038], [5.502, 6.857, 18.776], [8.934, 2.511, 22.41], [6.97, 4.55, 16.997], [1.936, 1.141, 20.932], [9.008, 1.431, 18.806], [5.435, 7.763, 22.418], [3.686, 3.803, 22.035], [0.206, 0.88, 12.606], [5.437, 1.14, 20.932], [8.84, 6.631, 18.833], [1.97, 6.614, 18.726], [3.579, 1.269, 16.746], [3.684, 2.552, 20.449], [8.936, 0.303, 17.1], [2.023, 9.177, 18.566], [1.939, 4.951, 22.469], [3.686, 0.025, 20.647], [8.936, 6.396, 20.95], [1.935, 2.51, 22.403], [8.134, 3.93, 11.742], [10.681, 2.769, 18.366], [8.936, 10.207, 22.466], [10.686, 5.28, 20.657], [8.783, 5.422, 17.089], [10.685, 9.06, 22.045], [2.818, 2.494, 15.16], [10.735, 1.5, 16.883], [5.436, 2.51, 22.404], [10.678, 2.556, 20.451], [7.04, 3.012, 18.411], [5.436, 4.95, 22.468], [5.625, 0.342, 16.854], [10.677, 7.807, 20.464], [8.933, 7.764, 22.425], [5.729, 0.318, 14.814], [7.184, 2.554, 20.45], [0.644, 2.627, 14.386], [8.935, 1.144, 20.935], [3.815, 2.815, 18.324], [5.438, 6.392, 20.946], [7.187, 3.803, 22.038], [8.068, 7.412, 16.683], [3.364, 9.069, 16.419], [7.27, 9.69, 16.73], [3.72, 7.819, 14.846], [3.686, 9.059, 22.042], [7.188, 5.279, 20.655], [1.937, 10.206, 22.463], [1.847, 5.46, 16.659], [5.435, 10.206, 22.464], [1.933, 7.764, 22.417], [8.938, 4.952, 22.47], [3.75, 7.851, 18.245], [1.906, 0.063, 17.1], [7.186, 9.058, 22.044], [7.24, 1.691, 16.865], [1.936, 6.393, 20.946], [7.187, 0.026, 20.65], [3.683, 7.804, 20.461], [2.24, 4.39, 14.999], [10.187, 4.17, 16.181], [2.628, 8.598, 11.174], [3.754, 2.721, 13.541], [7.626, 5.943, 10.329], [10.615, 8.054, 18.318], [3.143, 4.457, 12.481], [5.576, 5.165, 15.409], [8.989, 3.959, 18.494], [1.938, 3.85, 17.896], [5.422, 1.434, 18.683], [7.316, 8.371, 14.091], [7.248, 10.363, 13.516], [7.894, 5.763, 14.958], [4.295, 3.562, 16.32]]}, "run_times": ["melt and quench of 2 cells with the learned potential PET-MAD, 64 runs (158 atoms): 2,570 to 5,644 s each on 4 vCPUs (AMD EPYC, Intel Xeon).", "r²SCAN relaxation, 128 runs (158 atoms): 248 to 4,506 s each on 16 vCPUs (AMD EPYC, Intel Xeon).", "HSE06 single point, 4 runs (158 atoms): 393 to 903 s each on 16 vCPUs (AMD EPYC, Intel Xeon)."]}